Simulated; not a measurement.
{"formula": "Ca2FeIrO6", "space_group": "C2/m", "property": "Mössbauer parameters", "of": {"nucleus": "193Ir"}, "method": {"name": "r²SCAN", "program": "dft", "known_error": "These runs use the DFT code's usual PAW data, as the ground state did."}, "notes": ["The hyperfine field rests on the calculated magnetic order, leaves out its orbital and dipolar parts, which can be as large, and isn't given as a value. It has hardly been tested at this nucleus, and may be several times off.", "Spin–orbit coupling is left out, which can move the gradients at and beside Ir. In our tests it moved some heavy elements' by next to nothing, and Bi's in Bi₂Se₃ by over half.", "The gradients are those of the magnetic state, whose order, uneven filling of the orbitals or slight distortion can give a site a gradient or an asymmetry that the structure's symmetry forbids.", "The gradient at Ir depends on how its open d shell is filled, which spin–orbit coupling, left out here, can change. In our tests on four salts of Fe with nearly degenerate d orbitals, the splittings were mostly 1.6 to 3 times too large.", "The remaining notes are on the crystal's structure and ground state.", "The magnetic orders were compared without spin–orbit coupling, which is strong on Ir, and can change which is lowest.", "r²SCAN+U can choose the wrong magnetic order, or give one to a crystal that really has none."], "caution": "The crystal's structure or ground state is in some doubt; see the notes after the results.", "structure": {"cell": {"a": 9.413, "b": 5.453, "c": 5.492, "beta": 125.47}, "sites": [["Ca", "4i", 0.2496, 0, 0.7341], ["Fe", "2a", 0, 0, 0], ["Ir", "2d", 0, 0.5, 0.5], ["O", "4i", 0.2539, 0, 0.1597], ["O", "8j", 0.052, 0.2516, 0.3051]], "relaxed_in": "r²SCAN+U (U = 2.5 eV on Fe)", "starting_structure": "a calculated one from the Alexandria database"}, "values": {"sites": {"Ir": {"isomer_shift_mm_per_s": -0.12, "quadrupole_splitting_mm_per_s": 2.59, "Vzz_1e21_V_per_m2": 15.8, "asymmetry": 0.63, "Vzz_axis": "towards a neighbouring O", "contact_hyperfine_field_T": null}}}, "ground_state": {"method": "r²SCAN+U", "program": "dft", "energy_above_hull_meV_per_atom": 25, "magnetic_order": "ferromagnetic"}, "notes_on_the_results": {"notes": ["The parameters are for atoms at rest. Velocities are for the γ ray of 73 keV. They are calculated without the U, on the structure and in the magnetic order that r²SCAN+U gave. The splitting has the sign of eQVzz, for the ground level's tabulated quadrupole moment Q of +751 mb (Stone, IAEA, INDC(NDS)-0833, 2021).", "At Ir the calculation gives a contact hyperfine field of +90.8 T, counted as positive along the crystal's net spin moment.", "By Löwdin's projections in the DFT code, Ir's d orbitals hold 6.77 electrons, and dxy + dx²−y² − (dxz + dyz)/2 − dz² is +0.17, with z along the axis of Vzz. These counts move charge from anions to cations, so they compare only between sites with like neighbours, and to about 0.03 electron. A positive imbalance makes Vzz more positive, but uneven p orbitals, which aren't counted, often outweigh it.", "The isomer shift is against Ir metal, from the density at the nucleus by a straight line that is fitted to the measured shifts of 7 sites. So few sites make the known error itself unsure, and five of them are complex ions, which we calculated in salts of our own choice.", "The remaining notes are on the crystal's structure and ground state.", "Another structure of this formula, one from the Materials Project in space group P2_1/c, lies 21 meV per atom below the crystal.", "The electrons with a U may settle in several states, and this is the lowest that a search found in this cell.", "The crystal comes out as a metal with its U, which suits insulators: a U favours moments, and an order of charges or orbitals that would open a gap can be missed."]}, "run_times": {"this_property": ["r²SCAN single point with electric field gradients (10 atoms, 15×15×15 k-mesh, spin-polarised): 88 s on 16 vCPUs (Intel Xeon).", "r²SCAN single point with electric field gradients on a coarser k-mesh as a check (10 atoms, 12×12×12 k-mesh, spin-polarised): 72 s on 16 vCPUs (Intel Xeon).", "r²SCAN single point (10 atoms, 72 k-points, spin-polarised): 19 s on 4 vCPUs (AMD EPYC).", "r²SCAN single point, 2 runs (10 atoms, 9×9×9 k-mesh, spin-polarised): 43 to 50 s each on 16 vCPUs (AMD EPYC).", "Together these used 69 vCPU-minutes."]}}